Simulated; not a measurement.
{"formula": "SrPd2Bi2", "space_group": "C2/m", "property": "Bader charges", "method": {"name": "r²SCAN+rVV10, with Bader's analysis of the density", "program": "our DFT code", "known_error": "In our tests on over 100 crystals, our DFT code's and VASP's mean charges of an element differed by 0.01 e in the median, and by about 0.3 e at most, in perchlorates, where our DFT code's match a calculation with all the electrons."}, "notes": ["A Bader charge is not an oxidation state: in a salt it's usually smaller, and in an alloy it also counts how the atoms share the space.", "Our own script averages the atoms' charges, and gives any maximum of the density on a bond between two like atoms of a non-metal or metalloid to those atoms.", "Electrons between the atoms, as in an electride, count as an atom's unless the density has a maximum there.", "The values leave out spin–orbit coupling."], "caution": "The crystal's structure or ground state is in some doubt; see the notes after the results.", "structure": {"cell": {"a": 6.525, "b": 7.103, "c": 6.255, "beta": 117.91}, "sites": [["Sr", "2a", 0, 0, 0], ["Pd", "4h", 0, 0.2019, 0.5], ["Bi", "4i", 0.3997, 0, 0.7204]], "relaxed_in": "r²SCAN+rVV10", "starting_structure": "a calculated one from the Alexandria database"}, "values": {"mean_charges_e": {"Sr": 1.44, "Pd": -0.61, "Bi": -0.11}, "mean_basin_volumes_Å3": {"Sr": 21.1, "Pd": 23.2, "Bi": 30.3}}, "ground_state": {"method": "r²SCAN+rVV10", "program": "our DFT code", "energy_above_hull_meV_per_atom": 26, "magnetic_order": "none"}, "notes_on_the_results": {"notes": ["The remaining notes are on the crystal's structure and ground state.", "The crystal lies 26 meV per atom above another structure of this formula, one from the Materials Project in space group P2_1/m."]}, "run_times": {"this_property": ["Our DFT code, r²SCAN+rVV10 single point with Bader charges (5 atoms, 800 k-points): 14 s on 16 vCPUs (Intel Xeon)."]}}